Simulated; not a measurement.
{"formula": "Na3NiPd2O6", "space_group": "C2/m", "property": "altermagnetism and spin splitting", "method": {"name": "r²SCAN+U (U = 2.4 eV on Ni)", "program": "dft", "known_error": "Its classing of a given order agreed with a second analysis for all 137 antiferromagnets in our tests, so it is as sure as the calculated order and structure."}, "notes": ["The remaining notes are on the crystal's structure and ground state.", "In our tests on oxides of divalent Mn or Ni, the gap in r²SCAN with a U was mostly too narrow, by up to 1.8 eV.", "r²SCAN+U can choose the wrong magnetic order, or give one to a crystal that really has none."], "structure": {"cell": {"a": 5.297, "b": 9.468, "c": 5.482, "beta": 108.52}, "sites": [["Na", "2a", 0, 0, 0], ["Na", "4g", 0, 0.3354, 0], ["Ni", "2d", 0, 0.5, 0.5], ["Pd", "4h", 0, 0.1679, 0.5], ["O", "4i", 0.2281, 0, 0.7013], ["O", "8j", 0.242, 0.3328, 0.7048]], "relaxed_in": "r²SCAN+U (U = 2.4 eV on Ni)", "starting_structure": "a calculated one from the Alexandria database"}, "values": {"is_altermagnet": false, "largest_spin_moment_within_a_sphere_μB": 1.69}, "ground_state": {"method": "r²SCAN+U", "program": "dft", "energy_above_hull_meV_per_atom": 37, "magnetic_order": "antiferromagnetic"}, "notes_on_the_results": {"notes": ["In the calculated order, spins are parallel out to 5.42 Å, and opposed in all of the Ni–Ni pairs at 5.48 Å and in all at 6.30 Å. The real crystal's pattern can be another.", "It isn't an altermagnet, since a translation takes one spin's atoms to the other's, which makes the two spins' bands the same at every k-point. None of the orders that were searched is one."]}}